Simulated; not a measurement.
{"guest": "Ge", "face": "NiSi(010)", "about": "Ge in place of Si, from the face inwards. That bears on whether it gathers at the face of a growing film of NiSi, or is buried in it. The face was cut from the crystal with a = 5.16, b = 3.36, c = 5.60 Å, with Ni and Si outermost.", "method": "Plane-wave PAW DFT in VASP 6.6.1, with its usual datasets at 450 eV. rev-vdW-DF2 made the structures, from the proposals of the learned potential PET-MAD. RPBE, BEEF-vdW and r²SCAN+rVV10 are single points on those, with all lengths scaled to each one's own lattice. The face is an ideal one, in a small cell with no other defect, and energies are electronic unless they say otherwise. The slab is Ni28Si28, 10.0 Å thick with its lowest 16 atoms held, in a cell of 0.58 nm² by 23.6 Å. Its k-mesh is 3×3 for structures and 5×5 for energies, which are extrapolated from a Gaussian smearing of 0.2 eV, and have a dipole correction. The slab's runs have no spin, and each state was tested for a magnet from one start in rev-vdW-DF2. Against rev-vdW-DF2's, lengths are +1.0% in RPBE, +0.5% in BEEF-vdW, -0.8% in r²SCAN+rVV10. The guest is counted from solid Ge, and the atom that it replaces from solid Si, which needn't be in equilibrium with this compound.", "search": "One Si atom was replaced in each of 4 of its planes. At each site, PET-MAD relaxed 32 starts up to 1.5 Å off the site, and DFT the lowest one or two that stayed within 2.4 Å of it and left the other atoms on theirs. Any structure in which whole planes of the film had slid was set aside, even if lower, since these values are for the unfaulted film. The guest may be lower between the atoms, on top of the face, or where a neighbour has filled the site, none of which is sought here, and nor is any barrier.", "known_errors": ["Our check against measurements, mostly quoted ones, had only lone atoms in pure metals, with no halogen and only two on a lattice site. It added the interstitials' zero-point energies. For the deepest H's energy against the enthalpy of solution in the bulk, in 14 cases (H), rev-vdW-DF2 was off by a mean 0.11 eV (24% of their mean size), and by 21% in the changes between them, which met our mark. The first figure is 42% in RPBE, 52% in BEEF-vdW and 23% in r²SCAN+rVV10. For the face's state against the deepest, beside the enthalpy of segregation, in 15 cases (C, S, Si and H), rev-vdW-DF2 was off by a mean 0.29 eV (23% of their mean size), and by 56% in the changes between them, which missed our mark. The first figure is 25% in RPBE, 25% in BEEF-vdW and 30% in r²SCAN+rVV10. Those on a lattice site were off by 0.70 eV (50%) and 0.75 eV (79%), against measurements that we had marked beforehand as weak.", "In random samples, the differences between a case's states and tops moved by a mean 0.01 eV (1% of their mean size) and at most 0.10 eV, in 174 cases, with two more k-points each way in rev-vdW-DF2. Lone atoms' formation energies then moved by a mean 0.01 eV (1% of their mean size) and at most 0.14 eV, in 171 cases. The Bader charges' grid wasn't tested.", "Our DFT code, a second code with its own datasets, differed on the energies between states and tops by a mean 0.02 eV (1% of their mean size) and at most 0.14 eV, in 122 cases, and in r²SCAN+rVV10 by a mean 0.02 eV (1% of their mean size) and at most 0.15 eV, in 122 cases. It didn't repeat the formation energies.", "On lattice sites, a larger slab moved those differences in rev-vdW-DF2 by a mean 0.11 eV (13% of their mean size) and at most 0.53 eV, in 18 cases, and the formation energies by a mean 0.09 eV (5% of their mean size) and at most 0.59 eV, in 20 cases.", "Between the atoms, a larger slab moved those differences in rev-vdW-DF2 by a mean 0.08 eV (4% of their mean size) and at most 0.37 eV, in 9 cases, and the formation energies by a mean 0.05 eV (4% of their mean size) and at most 0.20 eV, in 9 cases.", "With three times the starts, on the same potential, 1 of 119 states and 1 of 15 tops were new or over 0.05 eV lower."], "sites": [{"site_under_the_outermost_atoms_Å": 0.0, "the_guest_lies": "in the site", "formation_energy_eV": {"rev-vdW-DF2": -0.14, "RPBE": -0.13, "BEEF-vdW": -0.2, "r²SCAN+rVV10": -0.09, "range": "0.11 eV, 79% of their mean size", "signs": "agree"}, "energy_over_that_at_5.0_Å_eV": {"rev-vdW-DF2": -0.62, "RPBE": -0.65, "BEEF-vdW": -0.73, "r²SCAN+rVV10": -0.58, "range": "0.15 eV, 23% of their mean size", "signs": "agree"}, "in_rev-vdW-DF2": {"move_off_the_site_Å": 0.29, "height_over_the_clean_face's_outermost_atoms_Å": 0.27, "nearest_neighbours_Å": {"Ni": [2.39, 2.44, 2.47, 2.6], "Si": [2.77]}, "bader_charge_e": 0.14, "largest_move_of_a_film_atom_Å": 0.05, "it_and_its_neighbours_Å": "Ge 0.00 0.00 0.27; Ni -2.35 -0.22 -0.08; Ni -1.11 2.14 -0.09; Ni 1.53 -0.14 -1.66; Ni -0.71 -1.58 -1.66; Si 0.50 1.96 -1.63"}}, {"site_under_the_outermost_atoms_Å": 1.6, "the_guest_lies": "in the site", "formation_energy_eV": {"rev-vdW-DF2": 0.55, "RPBE": 0.6, "BEEF-vdW": 0.59, "r²SCAN+rVV10": 0.58, "range": "0.05 eV, 9% of their mean size", "signs": "agree"}, "energy_over_that_at_5.0_Å_eV": {"rev-vdW-DF2": 0.07, "RPBE": 0.07, "BEEF-vdW": 0.06, "r²SCAN+rVV10": 0.09, "range": "0.03 eV, of values near zero", "signs": "agree"}, "in_rev-vdW-DF2": {"move_off_the_site_Å": 0.06, "height_over_the_clean_face's_outermost_atoms_Å": -1.6, "nearest_neighbours_Å": {"Ni": [2.31, 2.33, 2.33, 2.4, 2.44, 2.44], "Si": [2.67, 2.74]}, "bader_charge_e": 0.26, "largest_move_of_a_film_atom_Å": 0.11, "it_and_its_neighbours_Å": "Ge 0.00 0.00 -1.60; Ni 0.21 -1.65 0.01; Ni -0.04 2.33 -1.61; Ni 1.51 0.79 0.00; Ni 0.22 -1.60 -3.37; Ni 1.49 0.79 -3.36; Ni -2.30 0.83 -1.62; Si -1.96 -0.77 0.04; Si -2.02 -0.74 -3.30"}}, {"site_under_the_outermost_atoms_Å": 3.3, "the_guest_lies": "in the site", "formation_energy_eV": {"rev-vdW-DF2": 0.46, "RPBE": 0.5, "BEEF-vdW": 0.51, "r²SCAN+rVV10": 0.47, "range": "0.05 eV, 10% of their mean size", "signs": "agree"}, "energy_over_that_at_5.0_Å_eV": {"rev-vdW-DF2": -0.02, "RPBE": -0.02, "BEEF-vdW": -0.02, "r²SCAN+rVV10": -0.02, "range": "0.00 eV, of values near zero", "signs": "too near zero to tell"}, "in_rev-vdW-DF2": {"move_off_the_site_Å": 0.05, "height_over_the_clean_face's_outermost_atoms_Å": -3.28, "nearest_neighbours_Å": {"Ni": [2.32, 2.36, 2.38, 2.43, 2.43, 2.44], "Si": [2.72, 2.73]}, "bader_charge_e": 0.24, "largest_move_of_a_film_atom_Å": 0.09, "it_and_its_neighbours_Å": "Ge 0.00 0.00 -3.28; Ni -2.32 -0.18 -3.32; Ni 1.61 -0.10 -1.56; Ni 1.62 -0.10 -5.02; Ni -0.65 -1.59 -1.56; Ni -0.66 -1.57 -5.02; Ni -1.03 2.21 -3.32; Si 0.58 2.04 -4.98; Si 0.57 2.07 -1.60"}}, {"site_under_the_outermost_atoms_Å": 5.0, "the_guest_lies": "in the site", "formation_energy_eV": {"rev-vdW-DF2": 0.48, "RPBE": 0.52, "BEEF-vdW": 0.53, "r²SCAN+rVV10": 0.49, "range": "0.05 eV, 10% of their mean size", "signs": "agree"}, "in_rev-vdW-DF2": {"move_off_the_site_Å": 0.04, "height_over_the_clean_face's_outermost_atoms_Å": -4.96, "nearest_neighbours_Å": {"Ni": [2.33, 2.36, 2.36, 2.42, 2.42, 2.42], "Si": [2.71, 2.72]}, "bader_charge_e": 0.24, "largest_move_of_a_film_atom_Å": 0.09, "it_and_its_neighbours_Å": "Ge 0.00 0.00 -4.96; Ni 0.01 2.33 -4.97; Ni 0.26 -1.61 -3.25; Ni 0.26 -1.61 -6.66; Ni 1.52 0.79 -6.66; Ni 1.53 0.79 -3.26; Ni -2.27 0.85 -4.97; Si -1.99 -0.74 -3.27; Si -1.98 -0.74 -6.66"}}], "run_times": ["rev-vdW-DF2 single points on a crystal at several volumes in VASP, 3 runs (2 to 8 atoms): 395 to 1,259 s each on 16 vCPUs (AMD EPYC).", "RPBE single points on a crystal at several volumes in VASP, 3 runs (2 to 8 atoms): 23 to 200 s each on 16 vCPUs (AMD EPYC).", "BEEF-vdW single points on a crystal at several volumes in VASP, 3 runs (2 to 8 atoms): 395 to 592 s each on 16 vCPUs (AMD EPYC).", "r²SCAN+rVV10 single points on a crystal at several volumes in VASP, 3 runs (2 to 8 atoms): 207 to 719 s each on 16 vCPUs (AMD EPYC).", "a search with the learned potential PET-MAD, 5 runs (56 atoms): 29 to 60 s each on 16 vCPUs (AMD EPYC, Intel Xeon).", "rev-vdW-DF2 relaxation of a slab in VASP, with the learned potential PET-MAD choosing the steps, 7 runs (56 atoms): 310 to 685 s each on 16 vCPUs (AMD EPYC, Intel Xeon).", "rev-vdW-DF2 single point on a slab in VASP, with Bader's charges by critic2, 5 runs (56 atoms): 396 to 706 s each on 16 vCPUs (AMD EPYC, Intel Xeon).", "RPBE, BEEF-vdW and r²SCAN+rVV10 single points on a slab in VASP, 5 runs (56 atoms): 1,698 to 2,598 s each on 16 vCPUs (AMD EPYC, Intel Xeon).", "rev-vdW-DF2 test for spin in VASP, 5 runs (56 atoms): 1,442 to 4,860 s each on 16 vCPUs (AMD EPYC, Intel Xeon)."]}